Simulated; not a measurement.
{"formula": "Y2ScAl6", "space_group": "P6/mmm", "property": "orbital make-up of the electronic states", "method": {"name": "r²SCAN, with Löwdin's projections of the states", "program": "our DFT code", "known_error": "In our tests on 61 crystals, our DFT code and VASP agreed within 0.05 eV on a centre and 1 point on a share nine times in ten, but another choice of orbitals often changes a share by 10 to 60% of itself, and typically moves a centre by 0.1 eV, or by 0.3 for an early metal's d and 0.7 for a metal's p."}, "notes": ["Our DFT code projects the states on free atoms' orbitals, made orthogonal by Löwdin's method, and our own script averages over energy, so counts and shares are approximate.", "A shell's centre is the mean energy of the middle 80% of its filled states, over all its element's atoms, and its marks are the means around their 10% and 90% points. Its count includes its share of the bonds, so a formally empty shell has one too.", "Energies are from the Fermi level, and states are counted down to −17 eV. A shell may have gaps between its marks, so its centre is a mean and needn't be a level. Weight in a distant band can pull a mark far out, and the centre too.", "Densities of states are of both spins, and are converged to about 5%, except beside narrow peaks and in dips. Those at the Fermi level are averaged over about 0.1 eV, so beside a steep edge they take in its tail.", "The rest of the states lies in shells that aren't named, such as most elements' outer s, or in no orbital, as between the atoms. Most metals' empty p shells aren't projected on, so their neighbours' counts and shares take in part of that weight.", "The d shells of Y and Sc are wide enough to take in part of the neighbours' states, so their weight in the filled states and at the Fermi level can be too high."], "structure": {"cell": {"a": 7.81, "c": 3.426}, "sites": [["Y", "2c", "1/3", "2/3", 0], ["Sc", "1a", 0, 0, 0], ["Al", "6k", 0.3299, 0, 0.5]], "relaxed_in": "r²SCAN", "starting_structure": "a calculated one from the Alexandria database"}, "values": {"filled_shells": {"Y 4d": {"electrons_per_atom": 2.4, "centre_eV": -2.11, "lower_mark_eV": -5.8, "upper_mark_eV": -0.3}, "Sc 3d": {"electrons_per_atom": 1.9, "centre_eV": -1.58, "lower_mark_eV": -4.9, "upper_mark_eV": -0.2}, "Al 3p": {"electrons_per_atom": 2.2, "centre_eV": -2.9, "lower_mark_eV": -6.4, "upper_mark_eV": -0.8}}, "states_at_the_fermi_level_per_eV_per_atom": 0.38, "mean_states_per_eV_per_atom_in_ranges_from_the_fermi_level": {"−1.5 to 0 eV": 0.48, "−0.3 to 0 eV": 0.42, "0 to 0.3 eV": 0.32, "0 to 1.5 eV": 0.41}, "shares_at_the_fermi_level_percent": {"Y 4d": 36, "Al 3p": 34, "Sc 3d": 22, "the rest": 8}, "states_at_the_fermi_level_per_eV_per_atom_of_its_element": {"Y 4d": 0.61, "Sc 3d": 0.75, "Al 3p": 0.19}}, "ground_state": {"method": "r²SCAN", "program": "our DFT code", "energy_above_hull_meV_per_atom": 58, "magnetic_order": "none"}, "notes_on_the_results": {"notes": ["Within 1.5 eV of the Fermi level the density of states, per eV and atom and averaged over about 0.1 eV, is highest (0.86) at the upper end of that range. Within 1.5 eV of the Fermi level it is lowest (0.28) at +0.50 eV."]}, "run_times": {"this_property": ["Our DFT code, r²SCAN single point with density of states (9 atoms, 360 k-points, 1,900-point k-mesh for the density of states): 10 s on 16 vCPUs (AMD EPYC)."]}}